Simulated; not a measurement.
{"formula": "Na2SnTeO6", "space_group": "P-31c", "property": "orbital make-up of the electronic states", "method": {"name": "r²SCAN, with Löwdin's projections of the states", "program": "our DFT code", "known_error": "In our tests on 61 crystals, our DFT code and VASP agreed within 0.05 eV on a centre and 1 point on a share nine times in ten, but another choice of orbitals often changes a share by 10 to 60% of itself, and typically moves a centre by 0.1 eV, or by 0.3 for an early metal's d and 0.7 for a metal's p."}, "notes": ["Our DFT code projects the states on free atoms' orbitals, made orthogonal by Löwdin's method, and our own script averages over energy, so counts and shares are approximate.", "A shell's centre is the mean energy of the middle 80% of its filled states, over all its element's atoms, and its marks are the means around their 10% and 90% points. Its count includes its share of the bonds, so a formally empty shell has one too.", "What a shell has below the lowest energy that is counted, as in the 2s bands of N, O and F, is left out, so its count can be short.", "Energies are from the valence-band top, and states are counted down to −12 eV, or −17 for Sn 5s and Te 5s. A shell may have gaps between its marks, so its centre is a mean and needn't be a level. Weight in a distant band can pull a mark far out, and the centre too.", "The shares of the highest filled and the lowest empty state are means over any states that are degenerate with them. Those within 0.3 eV can differ, since a flatter band nearby can outweigh that state.", "These states are calculated without spin–orbit coupling, which would split Sn 5p and Te 5p.", "The remaining notes are on the crystal's structure and ground state.", "The gap in r²SCAN is typically 20 to 30% too narrow, by our tests."], "caution": "Some of these results are doubtful; see the notes after them.", "structure": {"cell": {"a": 5.331, "c": 10.733}, "sites": [["Na", "4f", "1/3", "2/3", 0.5468], ["Sn", "2c", "1/3", "2/3", 0.25], ["Te", "2a", 0, 0, 0.25], ["O", "12i", 0.0396, 0.3171, 0.1459]], "relaxed_in": "r²SCAN", "starting_structure": "a calculated one from the Materials Cloud three-dimensional crystals database, as copied in the data set Massive Atomic Diversity"}, "values": {"filled_shells": {"Sn 5s": {"electrons_per_atom": 0.7, "centre_eV": -5.76, "lower_mark_eV": -8.6, "upper_mark_eV": -5.1}, "Sn 5p": {"electrons_per_atom": 0.9, "centre_eV": -3.3, "lower_mark_eV": -5.1, "upper_mark_eV": -1.8}, "Te 5s": {"electrons_per_atom": 0.7, "centre_eV": -8.91, "lower_mark_eV": -9.3, "upper_mark_eV": -8.3}, "Te 5p": {"electrons_per_atom": 1.3, "centre_eV": -4.62, "lower_mark_eV": -5.2, "upper_mark_eV": -3.6}, "O 2p": {"electrons_per_atom": 5.0, "centre_eV": -1.77, "lower_mark_eV": -5.0, "upper_mark_eV": -0.2}}, "shares_within_0.3_eV_of_the_valence_band_top_percent": {"O 2p": 98, "the rest": 2}, "shares_within_0.3_eV_of_the_conduction_band_bottom_percent": {"O 2p": 29, "Te 5s": 17, "Sn 5s": 8, "the rest": 47}, "shares_of_the_highest_filled_state_percent": {"O 2p": 98, "the rest": 2}, "shares_of_the_lowest_empty_state_percent": {"O 2p": 25, "Te 5s": 16, "Sn 5s": 8, "the rest": 52}}, "ground_state": {"method": "r²SCAN", "program": "our DFT code", "energy_above_hull_meV_per_atom": 33, "magnetic_order": "none"}, "notes_on_the_results": {"notes": ["The rest of the states lies in shells that aren't named, such as most elements' outer s, or in no orbital, as between the atoms. At the conduction-band bottom it is so large that the named shells are a poor description. Most metals' empty p shells aren't projected on, so their neighbours' counts and shares take in part of that weight.", "The remaining notes are on the crystal's structure and ground state.", "The crystal lies 33 meV per atom above another structure of this formula, one from our own calculations in space group R3."]}, "run_times": {"this_property": ["Our DFT code, r²SCAN single point with density of states (20 atoms, 108 k-points, 864-point k-mesh for the density of states): 17 s on 16 vCPUs (AMD EPYC)."]}}